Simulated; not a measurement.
{"formula": "LiAc2PtO6", "space_group": "P2_1/c", "property": "band gap", "method": {"name": "HSE06, without phonons or spin–orbit coupling", "program": "dft", "known_error": "In our one test on a magnet of a 4d or 5d metal HSE06's gap was about 2 eV wider than the measured one, and in 44 magnetic insulators of 3d metals it missed by 0.7 eV on average."}, "notes": ["The least direct gap is taken within one spin.", "HSE06 with spin–orbit coupling isn't set up here for magnets.", "Spin–orbit coupling, which is left out, may change this gap.", "Coordinates of k are in the reciprocal axes of the conventional cell.", "The remaining notes are on the crystal's structure and ground state.", "Without a U, r²SCAN can turn an insulating oxide or halide with moments into a metal.", "The magnetic orders were compared without spin–orbit coupling, which is strong on Pt, and can change which is lowest.", "r²SCAN can give a metal moments that are too large, or that the real one lacks, and can choose the wrong order."], "caution": "Some of these results are doubtful; see the notes after them.", "values": {"band_gap_eV": 0.63, "gap_type": "indirect", "valence_top_at": "zone-boundary point k = (0.5, 0.5, −0.5)", "conduction_bottom_at": "zone-boundary point k = (0.5, 0, 0)", "least_direct_gap_eV": 0.8, "least_direct_gap_at": "zone-boundary point k = (0.5, 0, 0)", "band_gap_with_spin_orbit_eV": null, "sizes_of_the_largest_moments_within_atomic_spheres_μB": {"Pt": 0.38, "O": 0.1}}, "structure": {"cell": {"a": 5.709, "b": 5.607, "c": 9.785, "beta": 125.68}, "sites": [["Li", "2a", 0, 0, 0], ["Pt", "2d", 0.5, 0, 0.5], ["Ac", "4e", 0.2472, 0.0096, 0.7489], ["O", "4e", 0.2141, 0.2341, 0.4699], ["O", "4e", 0.2373, 0.7433, 0.4706], ["O", "4e", 0.3102, 0.0017, 0.2549]], "relaxed_in": "r²SCAN", "starting_structure": "a calculated one from the Alexandria database"}, "ground_state": {"method": "r²SCAN", "program": "dft", "energy_above_hull_meV_per_atom": 0, "band_gap_eV": 0.0, "band_gap_with_spin_orbit_eV": 0.0, "magnetic_order": "ferromagnetic"}, "notes_on_the_results": {"notes": ["Both edges belong to the minority spin.", "HSE06 can hold up moments and open a false gap in a compound of a 4d or 5d metal that is really a metal, as many ruthenates and molybdates are.", "The structure was relaxed as a metal's, since r²SCAN leaves it no gap.", "The remaining notes are on the crystal's structure and ground state.", "Spin–orbit coupling takes the ground state's largest spin moment from 0.33 to 0.22 μB."]}, "run_times": {"this_property": ["HSE06 single point with band energies, 3 runs (20 atoms, 32 k-points, spin-polarised): from 2.1 min to 2.1 min (both of those: bands at 10 k-points) on 32 vCPUs (Intel Xeon), summing to 6.3 min.", "PBEsol+U single point, 6 runs (20 atoms, 12 k-points, spin-polarised): 26 to 40 s each on 4 vCPUs (Intel Xeon), summing to 3.6 min.", "PBEsol+U search for the lowest filling of the orbitals (20 atoms, 12 k-points, spin-polarised, light settings): 46 s on 4 vCPUs (Intel Xeon).", "Together these used 3.7 vCPU-hours."]}}